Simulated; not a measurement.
{"formula": "AcCoGeH", "space_group": "P4/nmm", "property": "Bader charges", "method": {"name": "r²SCAN, with Bader's analysis of the density", "program": "our DFT code", "known_error": "In our tests on over 100 crystals, our DFT code's and VASP's mean charges of an element differed by 0.01 e in the median, and by about 0.3 e at most, in perchlorates, where our DFT code's match a calculation with all the electrons."}, "notes": ["A Bader charge is not an oxidation state: in a salt it's usually smaller, and in an alloy it also counts how the atoms share the space.", "Our own script averages the atoms' charges, and gives any maximum of the density on a bond between two like atoms of a non-metal or metalloid to those atoms.", "Electrons between the atoms, as in an electride, count as an atom's unless the density has a maximum there.", "The values leave out spin–orbit coupling.", "The remaining notes are on the crystal's structure and ground state.", "r²SCAN can give a metal moments that are too large, or that the real one lacks, and can choose the wrong order.", "r²SCAN puts the magnetic metals Cr, Fe and Co too low in energy beside many of their compounds, so this crystal's energy above the hull may be too high."], "caution": "The crystal's structure or ground state is in some doubt; see the notes after the results.", "values": {"mean_charges_e": {"Ac": 1.79, "Co": -0.25, "Ge": -0.8, "H": -0.74}, "mean_basin_volumes_Å3": {"Ac": 24.8, "Co": 14.4, "Ge": 22.7, "H": 10.4}}, "structure": {"origin_choice": 2, "cell": {"a": 4.19, "c": 8.239}, "sites": [["Ac", "2c", 0.25, 0.25, 0.3157], ["Co", "2a", 0.75, 0.25, 0], ["Ge", "2c", 0.25, 0.25, 0.8628], ["H", "2b", 0.75, 0.25, 0.5]], "relaxed_in": "r²SCAN", "starting_structure": "a calculated one from the Alexandria database"}, "ground_state": {"method": "r²SCAN", "program": "our DFT code", "energy_above_hull_meV_per_atom": 34, "magnetic_order": "antiferromagnetic"}, "notes_on_the_results": {"notes": ["The remaining notes are on the crystal's structure and ground state.", "In its magnetic order, a distortion strains the crystal by up to 1.0%, which is averaged out in the structure that is given."]}, "run_times": {"this_property": ["Our DFT code, r²SCAN single point with Bader charges (32 atoms, 144 k-points, spin-polarised): 2.5 min on 16 vCPUs (Intel Xeon)."]}}